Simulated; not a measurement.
{"formula": "Ca(SCN)2", "space_group": "C2/c", "property": "infrared spectrum", "method": {"name": "r²SCAN, from the harmonic vibrations at Γ and the Born charges", "program": "dft", "known_error": "In our tests of r²SCAN on 200 measured infrared and Raman lines of 41 crystals, half of the frequencies were within 1.6% and nine in ten within 7%, soft ones worst, but no intensity was compared with a measurement."}, "notes": ["By symmetry, the optical modes are 10Ag + 11Bg, seen in Raman spectra alone; and 9Au + 9Bu, seen in infrared spectra alone.", "Only a few kinds of bond are examined in naming a mode's motion, so it may also stretch others.", "The lines are at their harmonic, transverse frequencies. Stability away from Γ wasn't calculated. Intensities are areas, averaged over directions and for a mole of the formula as it's written. A relative one has the largest as 100, and is null where symmetry forbids the line. Brackets give the direction of the field that is absorbed. Only the main shares of the kinetic energy are given.", "The remaining notes are on the crystal's structure and ground state.", "The gap in r²SCAN is typically 20 to 30% too narrow, by our tests."], "values": {"infrared_active_lines": 18, "strongest_line_cm-1": 2088, "its_intensity_km_per_mol": 1578, "total_intensity_km_per_mol": 3551, "highest_polar_longitudinal_frequency_cm-1": 2126, "lines": [{"frequency_cm-1": 80, "symmetry": "Bu (⊥ b)", "relative_intensity": 0, "raman_active": false, "kinetic_energy": "S 63%, Ca 24%"}, {"frequency_cm-1": 81, "symmetry": "Bg", "relative_intensity": null, "raman_active": true, "kinetic_energy": "Ca 65%, S 30%"}, {"frequency_cm-1": 84, "symmetry": "Ag", "relative_intensity": null, "raman_active": true, "kinetic_energy": "S 87%", "motion": "shifts SCN groups"}, {"frequency_cm-1": 100, "symmetry": "Bg", "relative_intensity": null, "raman_active": true, "kinetic_energy": "S 87%"}, {"frequency_cm-1": 105, "symmetry": "Au (∥ b)", "relative_intensity": 0, "raman_active": false, "kinetic_energy": "S 91%", "motion": "shifts SCN groups"}, {"frequency_cm-1": 125, "symmetry": "Ag", "relative_intensity": null, "raman_active": true, "kinetic_energy": "Ca 45%, S 42%"}, {"frequency_cm-1": 127, "symmetry": "Bg", "relative_intensity": null, "raman_active": true, "kinetic_energy": "N 50%, S 32%, C 17%"}, {"frequency_cm-1": 132, "symmetry": "Au (∥ b)", "relative_intensity": 0, "raman_active": false, "kinetic_energy": "S 58%, N 21%, C 19%", "motion": "shifts SCN groups"}, {"frequency_cm-1": 139, "symmetry": "Bu (⊥ b)", "relative_intensity": 12, "raman_active": false, "kinetic_energy": "Ca 57%, S 17%"}, {"frequency_cm-1": 156, "symmetry": "Bg", "relative_intensity": null, "raman_active": true, "kinetic_energy": "S 54%, Ca 23%, N 16%"}, {"frequency_cm-1": 157, "symmetry": "Ag", "relative_intensity": null, "raman_active": true, "kinetic_energy": "S 57%, N 29%", "motion": "turns SCN groups"}, {"frequency_cm-1": 161, "symmetry": "Bu (⊥ b)", "relative_intensity": 5, "raman_active": false, "kinetic_energy": "S 44%, Ca 27%, N 18%", "motion": "shifts SCN groups"}, {"frequency_cm-1": 173, "symmetry": "Ag", "relative_intensity": null, "raman_active": true, "kinetic_energy": "S 35%, N 35%, Ca 15%", "motion": "shifts SCN groups"}, {"frequency_cm-1": 178, "symmetry": "Ag", "relative_intensity": null, "raman_active": true, "kinetic_energy": "N 47%, C 24%, S 22%", "motion": "shifts SCN groups"}, {"frequency_cm-1": 180, "symmetry": "Bg", "relative_intensity": null, "raman_active": true, "kinetic_energy": "S 32%, N 29%, C 20%", "motion": "shifts SCN groups"}, {"frequency_cm-1": 196, "symmetry": "Au (∥ b)", "relative_intensity": 21, "raman_active": false, "kinetic_energy": "Ca 70%, S 19%"}, {"frequency_cm-1": 201, "symmetry": "Bg", "relative_intensity": null, "raman_active": true, "kinetic_energy": "N 63%, C 23%"}, {"frequency_cm-1": 205, "symmetry": "Bu (⊥ b)", "relative_intensity": 1, "raman_active": false, "kinetic_energy": "N 50%, S 40%", "motion": "turns SCN groups"}, {"frequency_cm-1": 213, "symmetry": "Au (∥ b)", "relative_intensity": 0, "raman_active": false, "kinetic_energy": "N 61%, S 35%", "motion": "turns SCN groups"}, {"frequency_cm-1": 224, "symmetry": "Bu (⊥ b)", "relative_intensity": 12, "raman_active": false, "kinetic_energy": "N 47%, Ca 34%, C 17%"}, {"frequency_cm-1": 226, "symmetry": "Bg", "relative_intensity": null, "raman_active": true, "kinetic_energy": "Ca 83%"}, {"frequency_cm-1": 235, "symmetry": "Ag", "relative_intensity": null, "raman_active": true, "kinetic_energy": "N 57%, C 20%, Ca 19%"}, {"frequency_cm-1": 256, "symmetry": "Au (∥ b)", "relative_intensity": 3, "raman_active": false, "kinetic_energy": "N 69%, C 28%", "motion": "turns SCN groups"}, {"frequency_cm-1": 493, "symmetry": "Bu (⊥ b)", "relative_intensity": 2, "raman_active": false, "kinetic_energy": "C 71%, N 23%", "motion": "bends SCN groups"}, {"frequency_cm-1": 493, "symmetry": "Bg", "relative_intensity": null, "raman_active": true, "kinetic_energy": "C 71%, N 24%", "motion": "bends SCN groups"}, {"frequency_cm-1": 501, "symmetry": "Au (∥ b)", "relative_intensity": 0, "raman_active": false, "kinetic_energy": "C 74%, N 18%", "motion": "bends SCN groups"}, {"frequency_cm-1": 504, "symmetry": "Bu (⊥ b)", "relative_intensity": 3, "raman_active": false, "kinetic_energy": "C 70%, N 25%", "motion": "bends SCN groups"}, {"frequency_cm-1": 509, "symmetry": "Au (∥ b)", "relative_intensity": 0, "raman_active": false, "kinetic_energy": "C 68%, N 28%", "motion": "bends SCN groups"}, {"frequency_cm-1": 509, "symmetry": "Ag", "relative_intensity": null, "raman_active": true, "kinetic_energy": "C 72%, N 24%", "motion": "bends SCN groups"}, {"frequency_cm-1": 515, "symmetry": "Bg", "relative_intensity": null, "raman_active": true, "kinetic_energy": "C 72%, N 22%", "motion": "bends SCN groups"}, {"frequency_cm-1": 516, "symmetry": "Ag", "relative_intensity": null, "raman_active": true, "kinetic_energy": "C 74%, N 18%", "motion": "bends SCN groups"}, {"frequency_cm-1": 819, "symmetry": "Au (∥ b)", "relative_intensity": 0, "raman_active": false, "kinetic_energy": "S 42%, N 39%, C 19%", "motion": "stretches C–S"}, {"frequency_cm-1": 819, "symmetry": "Bu (⊥ b)", "relative_intensity": 0, "raman_active": false, "kinetic_energy": "S 42%, N 39%, C 19%", "motion": "stretches C–S"}, {"frequency_cm-1": 824, "symmetry": "Ag", "relative_intensity": null, "raman_active": true, "kinetic_energy": "S 41%, N 39%, C 20%", "motion": "stretches C–S"}, {"frequency_cm-1": 827, "symmetry": "Bg", "relative_intensity": null, "raman_active": true, "kinetic_energy": "S 41%, N 39%, C 20%", "motion": "stretches C–S"}, {"frequency_cm-1": 2074, "symmetry": "Ag", "relative_intensity": null, "raman_active": true, "kinetic_energy": "C 61%, N 39%", "motion": "stretches C–N"}, {"frequency_cm-1": 2079, "symmetry": "Bg", "relative_intensity": null, "raman_active": true, "kinetic_energy": "C 61%, N 38%", "motion": "stretches C–N"}, {"frequency_cm-1": 2082, "symmetry": "Bu (⊥ b)", "relative_intensity": 64, "raman_active": false, "kinetic_energy": "C 62%, N 38%", "motion": "stretches C–N"}, {"frequency_cm-1": 2088, "symmetry": "Au (∥ b)", "relative_intensity": 100, "raman_active": false, "kinetic_energy": "C 62%, N 38%", "motion": "stretches C–N"}]}, "structure": {"cell": {"a": 9.754, "b": 6.404, "c": 7.761, "beta": 90.29}, "sites": [["Ca", "4e", 0, 0.0883, 0.25], ["C", "8f", 0.1162, 0.3599, 0.8979], ["N", "8f", 0.0566, 0.2128, 0.95], ["S", "8f", 0.2006, 0.4426, 0.3233]], "relaxed_in": "r²SCAN", "starting_structure": "a measured one from the Crystallography Open Database"}, "ground_state": {"method": "r²SCAN", "program": "dft", "energy_above_hull_meV_per_atom": 193, "magnetic_order": "none"}, "notes_on_the_results": {"notes": ["The Born charges, as means over directions and each element's atoms, are 2.80 for Ca, 0.98 for C, −1.56 for N and −0.83 for S. A line's dipole needn't follow from the mean Born charges, since their principal values run from 0.00 to 2.94 for C, from −2.88 to −0.68 for N and from −1.50 to −0.21 for S."]}, "run_times": {"this_property": ["r²SCAN DFPT Γ-point phonons, permittivity and Born charges with their ground state (14 atoms, 48 k-points, further k-points of its own for the field's response): 26 s on 16 vCPUs (AMD EPYC)."]}}